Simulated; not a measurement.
{"formula": "Sr2IrZn7", "space_group": "P-4m2", "property": "electric field gradients and quadrupole couplings", "method": {"name": "r²SCAN", "program": "dft", "known_error": "These runs use's own PAW data, which differ from the ground state's."}, "notes": ["The gradients are for atoms at rest. Vzz is the tensor's principal value of largest size. A coupling is the size of eQVzz/h, for the isotope's tabulated quadrupole moment Q (Stone, IAEA, INDC(NDS)-0833, 2021). A site's number counts its element's sites in the structure's order.", "Spin–orbit coupling is left out, which can move the gradients at and beside Ir. In our tests it moved some heavy elements' by next to nothing, and Bi's in Bi₂Se₃ by over half."], "caution": "Some of these results are doubtful; see the notes after them.", "structure": {"cell": {"a": 4.207, "c": 10.995}, "sites": [["Sr", "2g", 0, 0.5, 0.2449], ["Ir", "1a", 0, 0, 0], ["Zn", "1b", 0.5, 0.5, 0], ["Zn", "1c", 0.5, 0.5, 0.5], ["Zn", "1d", 0, 0, 0.5], ["Zn", "2g", 0, 0.5, 0.6325], ["Zn", "2g", 0, 0.5, 0.8724]], "relaxed_in": "r²SCAN", "starting_structure": "a calculated one from the Alexandria database"}, "values": {"sites": {"Sr": {"Vzz_1e21_V_per_m2": 1.02, "asymmetry": 0.92, "isotope": "87Sr", "quadrupole_coupling_size_MHz": 7.51, "highest_NQR_line_MHz": 1.16}, "Ir": {"Vzz_1e21_V_per_m2": -4.65, "asymmetry": 0.0, "Vzz_axis": "along c", "isotope": "191Ir", "quadrupole_coupling_size_MHz": 91.7, "highest_NQR_line_MHz": 45.9}, "Zn1": {"Vzz_1e21_V_per_m2": 2.94, "asymmetry": 0.0, "isotope": "67Zn", "quadrupole_coupling_size_MHz": 8.66, "highest_NQR_line_MHz": 2.6}, "Zn2": {"Vzz_1e21_V_per_m2": -1.9, "asymmetry": 0.0, "isotope": "67Zn", "quadrupole_coupling_size_MHz": 5.6, "highest_NQR_line_MHz": 1.68}, "Zn3": {"Vzz_1e21_V_per_m2": -2.3, "asymmetry": 0.0, "isotope": "67Zn", "quadrupole_coupling_size_MHz": 6.79, "highest_NQR_line_MHz": 2.04}, "Zn4": {"Vzz_1e21_V_per_m2": -0.88, "asymmetry": 0.27, "isotope": "67Zn", "quadrupole_coupling_size_MHz": 2.59, "highest_NQR_line_MHz": 0.765}, "Zn5": {"Vzz_1e21_V_per_m2": 5.44, "asymmetry": 0.28, "isotope": "67Zn", "quadrupole_coupling_size_MHz": 16.1, "highest_NQR_line_MHz": 4.74}}}, "ground_state": {"method": "r²SCAN", "program": "dft", "energy_above_hull_meV_per_atom": 75, "magnetic_order": "none"}, "notes_on_the_results": {"notes": ["By Löwdin's projections in the DFT code, Ir's d orbitals hold 8.52 electrons, and dxy + dx²−y² − (dxz + dyz)/2 − dz² is −0.08, with z along the axis of Vzz. These counts move charge from anions to cations, so they compare only between sites with like neighbours, and to about 0.03 electron. A positive imbalance makes Vzz more positive, but uneven p orbitals, which aren't counted, often outweigh it.", "The gradient at Ir is less sure than the known error says.", "At Sr, Zn1, Zn2, Zn3, Zn4 and Zn5, a coarser mesh of k-points may change the gradient by up to a quarter, or by 0.04 × 10²¹ V/m² where it is small.", "Where the asymmetry is near 1, Vzz's sign and axis say little."]}, "run_times": {"this_property": ["r²SCAN single point with electric field gradients (10 atoms, 1,960 k-points): 54 s on 4 vCPUs (Intel Xeon).", "r²SCAN single point with electric field gradients on a coarser k-mesh as a check (10 atoms, 968 k-points): 56 s on 4 vCPUs (Intel Xeon).", "r²SCAN single point (10 atoms, 432 k-points): 44 s on 4 vCPUs (AMD EPYC).", "Together these used 10 vCPU-minutes."]}}